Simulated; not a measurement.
{"formula": "BaMg6Au3", "space_group": "P2_1/m", "property": "relaxed structure and formation energy", "method": {"name": "r²SCAN", "program": "our DFT code", "known_error": "On alloys and other crystals with few anions or none in our tests, it missed measured formation enthalpies by 0.05 eV per atom and volumes by 1.5% on average. Its competing phases and elements may have used any of our builds. Put on one zero, their energies agreed within 0.13 meV per atom in nine of ten, but about one magnetic run in fifty ended in another state."}, "notes": ["A learned potential took the relaxation's first steps, and DFT finished it. No distortion of lower symmetry was looked for, except any that an order of spins or orbitals brings, so the crystal may be unstable against one.", "The values with spin–orbit coupling rest on a further run, with no atom moved. All the others leave it out. In our tests on six compounds, our DFT code and VASP differed by 0.01 eV per atom on average in the coupling's effect on the formation energy.", "The hull is built from a list of measured and predicted phases of these elements, in the same method. Most of those were relaxed by a learned potential and then loosely by DFT, which in a few left the potential's cell as it was.", "In our tests the cohesive energies of 22 transition metals missed by 0.4 eV per atom on average, and a compound carries its elements' errors in proportion.", "The states at the Fermi level are averaged over about 0.1 eV.", "A label such as Mg1 counts that element's sites, in the structure's order.", "The formation energy is relative to bcc Ba, hcp Mg and fcc Au.", "Our list of phases has no other structure of this formula, so none was compared."], "values": {"formation_energy_eV_per_atom": -0.462, "energy_above_hull_meV_per_atom": 58, "cohesive_energy_eV_per_atom": 2.72, "band_gap_eV": 0.0, "states_at_fermi_level_per_eV_per_atom": 0.43, "unenhanced_sommerfeld_coefficient_mJ_per_K2_per_mol_of_atoms": 1.01, "density_g_per_cm3": 6.18, "volume_Å3_per_atom": 23.5, "magnetic_order": "none", "formation_energy_with_spin_orbit_eV_per_atom": -0.474, "band_gap_with_spin_orbit_eV": 0.0, "states_at_fermi_level_with_spin_orbit_per_eV_per_atom": 0.42, "dimensions_of_bonding": 3, "is_polar": false, "nearest_neighbours_Å": {"Mg–Au": 2.62, "Ba–Au": 3.38}, "neighbours": {"Ba": "5 Au (2 at 3.38, 1 at 3.46 and 2 at 3.59 Å) and 9 Mg at 3.74 to 3.95 Å", "Mg1": "4 Au (1 at 2.77, 2 at 2.78 and 1 at 2.84 Å), 5 Mg (1 at 3.11, 2 at 3.17 and 2 at 3.36 Å) and 2 Ba at 3.75 Å", "Mg2": "2 Au at 2.81 Å and 8 Mg at 3.01 to 3.35 Å", "Mg3": "4 Au (1 at 2.62 and 3 at 2.74 Å) and 8 Mg at 2.94 to 3.21 Å [distorted cuboctahedron]", "Mg4": "3 Au (2 at 2.72 and 1 at 2.74 Å), 7 Mg at 2.94 to 3.68 Å and 2 Ba at 3.74 Å", "Mg5": "4 Au (1 at 2.78, 1 at 2.89 and 2 at 3.00 Å) and 7 Mg at 3.21 to 3.36 Å", "Mg6": "4 Au (2 at 2.86 and 2 at 3.06 Å), 5 Mg at 3.00 to 3.33 Å and 3 Ba (1 at 3.75 and 2 at 3.87 Å) [1 more Au at 3.79 Å]", "Au1": "6 Mg at 2.62 to 3.00 Å and 2 Ba at 3.38 Å", "Au2": "8 Mg at 2.72 to 3.06 Å and 1 Ba at 3.46 Å", "Au3": "7 Mg at 2.74 to 2.84 Å and 2 Ba at 3.59 Å"}, "shortest_distances_of_other_pairs_Å": {"Au–Au": 3.91}, "lowest_mixture_of_other_formulas": [{"formula": "Ba2Mg12Au7", "space_group": "P-6", "share_of_atoms": 0.42, "formation_energy_eV_per_atom": -0.553, "structure_is_from": "Alexandria"}, {"formula": "BaMg4Au2", "space_group": "P4_2/mnm", "share_of_atoms": 0.42, "formation_energy_eV_per_atom": -0.519, "structure_is_from": "Alexandria"}, {"formula": "Mg3Au", "space_group": "P6_3cm", "share_of_atoms": 0.16, "formation_energy_eV_per_atom": -0.434, "structure_is_from": "the Materials Project"}], "energy_above_that_mixture_meV_per_atom": 58}, "structure": {"cell": {"a": 9.949, "b": 4.388, "c": 10.858, "beta": 97.44}, "sites": [["Ba", "2e", 0.0761, 0.25, 0.2097], ["Mg", "2e", 0.0921, 0.25, 0.5755], ["Mg", "2e", 0.3748, 0.25, 0.4816], ["Mg", "2e", 0.4446, 0.25, 0.9047], ["Mg", "2e", 0.6217, 0.25, 0.7079], ["Mg", "2e", 0.6756, 0.25, 0.2953], ["Mg", "2e", 0.7393, 0.25, 0.0091], ["Au", "2e", 0.1844, 0.25, 0.8274], ["Au", "2e", 0.4101, 0.25, 0.1506], ["Au", "2e", 0.8038, 0.25, 0.5386]], "relaxed_in": "r²SCAN", "before_relaxation": {"source": "a calculated one from the Alexandria database", "space_group": "P2_1/m", "cell": {"a": 10.129, "b": 4.407, "c": 10.869, "beta": 97.45}, "sites": [["Ba", "2e", 0.0765, 0.25, 0.2082], ["Mg", "2e", 0.0897, 0.25, 0.5757], ["Mg", "2e", 0.3752, 0.25, 0.4857], ["Mg", "2e", 0.4445, 0.25, 0.904], ["Mg", "2e", 0.6218, 0.25, 0.7048], ["Mg", "2e", 0.6785, 0.25, 0.294], ["Mg", "2e", 0.7427, 0.25, 0.0067], ["Au", "2e", 0.1845, 0.25, 0.8275], ["Au", "2e", 0.4092, 0.25, 0.152], ["Au", "2e", 0.8059, 0.25, 0.5388]]}}, "notes_on_the_results": {"notes": ["No lower state came from starting with parallel spins."]}, "run_times": {"relaxation_and_ground_state": ["The learned potential PET-MAD, first guess at the structure, which DFT may not use (20 atoms): 19 s on 4 vCPUs (AMD EPYC).", "Our DFT code, r²SCAN single point (20 atoms, 24 k-points, spin-polarised): 78 s on 4 vCPUs (Intel Xeon).", "Our DFT code, r²SCAN single point, 4 runs (20 atoms): from 13 s (72 k-points, light settings) to 30 s (72 k-points, spin-polarised, light settings) on 16 vCPUs (Intel Xeon), summing to 1.7 min.", "Our DFT code, r²SCAN relaxation (20 atoms, 90 k-points, 5 steps): 60 s on 16 vCPUs (Intel Xeon).", "Our DFT code, r²SCAN single point with band energies (20 atoms, 100 k-points, bands at 157 k-points): 82 s on 16 vCPUs (Intel Xeon).", "Our DFT code, r²SCAN single point with density of states (20 atoms, 48 k-points, 384-point k-mesh for the density of states): 29 s on 16 vCPUs (Intel Xeon).", "Our DFT code, r²SCAN+SOC single point with density of states (20 atoms, 48 k-points, 384-point k-mesh for the density of states): 2.4 min on 16 vCPUs (Intel Xeon).", "Together these used 1.9 vCPU-hours."]}}